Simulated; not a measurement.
{"formula": "Sr2PdO4", "space_group": "Pbam", "property": "dielectric response", "method": {"name": "r²SCAN perturbation theory, at 0 K", "program": "dft", "known_error": "In our tests against measurements, in r²SCAN, electronic permittivities over 5, in transition metals' compounds, were typically 16% too high (12 crystals), and static ones under 20 in those compounds were 13% off (10, mostly measured at room temperature)."}, "notes": ["In our tests on crystals that have gaps under 1.5 eV and no Pb or Bi, the electronic permittivity was up to 40% off.", "The indices and the reflectance, at normal incidence, hold well below the gap and above the vibrations, and the polarisability is by Clausius and Mossotti's relation. A single permittivity is a mean over directions, and the single index and the reflectance follow from the mean electronic permittivity. The principal indices are listed lowest first, and the birefringence is their spread.", "Tensors have x along a and y in the plane of a and b, and a Born tensor is that of the atom at its site's listed position, with a row for each direction of the field. An element's sites are numbered in the structure's order.", "The listed frequencies are harmonic, at Γ and transverse, with each degenerate set given once. Stability away from Γ wasn't calculated."], "caution": "Some of these results are doubtful; see the notes after them.", "values": {"static_permittivity": 13.1, "electronic_permittivity": 5.76, "ionic_permittivity": 7.34, "refractive_index": 2.4, "principal_refractive_indices": [2.203, 2.219, 2.737], "birefringence": 0.534, "reflectance_below_the_gap": 0.169, "electronic_polarisability_Å3_per_formula_unit": 14.5, "static_permittivity_tensor": [[11.4, 0, 0], [0, 11.2, 0], [0, 0, 16.6]], "electronic_permittivity_tensor": [[4.85, 0, 0], [0, 4.93, 0], [0, 0, 7.49]], "born_charges_e": [{"site": "Sr", "mean": 2.57, "tensor": [[3.0, 0.47, 0], [0.9, 2.46, 0], [0, 0, 2.24]]}, {"site": "Pd", "mean": 3.08, "tensor": [[1.13, -0.55, 0], [-0.54, 2.61, 0], [0, 0, 5.49]]}, {"site": "O1", "mean": -1.99, "tensor": [[-1.59, -0.28, 0], [-0.35, -1.12, 0], [0, 0, -3.27]]}, {"site": "O2", "mean": -2.11, "tensor": [[-1.98, 0.4, 0], [0.54, -2.65, 0], [0, 0, -1.72]]}], "infrared_active_frequencies_cm-1": [116, 120, 145, 153, 159, 159, 229, 338, 376, 379, 385, 410, 468, 477, 480, 509, 568], "permittivity_that_each_adds": [0.02, 0.03, 0.36, 0.69, 0.92, 0.74, 0.44, 2.08, 0.0, 0.0, 0.36, 0.61, 0.16, 0.36, 0.35, 0.21, 0.02], "other_optical_frequencies_cm-1": [78, 80, 116, 134, 136, 155, 156, 223, 272, 284, 335, 367, 373, 378, 382, 385, 410, 463, 467, 492, 540, 553], "highest_polar_longitudinal_frequency_cm-1": 594}, "structure": {"cell": {"a": 6.094, "b": 9.835, "c": 3.312}, "sites": [["Sr", "4g", 0.0792, 0.3188, 0], ["Pd", "2b", 0, 0, 0.5], ["O", "4g", 0.1968, 0.0504, 0], ["O", "4h", 0.1292, 0.8112, 0.5]], "relaxed_in": "r²SCAN", "starting_structure": "a calculated one from the Open Quantum Materials Database"}, "ground_state": {"method": "r²SCAN", "program": "dft", "energy_above_hull_meV_per_atom": 80, "magnetic_order": "none"}, "notes_on_the_results": {"notes": ["The k-mesh may be coarse for the vibrations. It wasn't refined further, since a small error in their forces would change the static permittivity by under 4%.", "The least direct gap is only 1.05 eV in r²SCAN, whose gaps are usually too narrow, so the electronic permittivity and the figures that grow with it may be too large. In our tests r²SCAN's ε∞ was 7% above measurement in GaAs, but 29% in Cu₂O, whose band edge has d states.", "Of the 7.34 that the ions add to the mean permittivity, 2.08 comes from the vibration at 338 cm⁻¹ (kinetic energy 80% O and 20% Pd), 0.92 from that at 159 cm⁻¹ (51% Sr, 35% Pd and 14% O) and 0.74 from that at 159 cm⁻¹ (48% Pd, 37% Sr and 15% O). The lowest vibration that adds 0.1 or more is at 145 cm⁻¹ (46% Pd, 42% Sr and 12% O), and adds 0.36. The polar vibrations' mean frequency, weighted by what each adds and taken over inverse squares, is 221 cm⁻¹.", "The lowest optical vibration's kinetic energy is 89% Sr and 11% O, and the highest one's 79% O and 21% Pd.", "The structure's symmetry forbids piezoelectricity.", "The remaining notes are on the crystal's structure and ground state.", "In our tests on compounds of Rh, Ir, Pd, Pt or Au with oxygen or a halogen, so narrow a gap in r²SCAN was typically 45 to 65% narrower than HSE06's, which may itself be too wide."]}, "run_times": {"this_property": ["r²SCAN DFPT Γ-point phonons, permittivity and Born charges with their ground state (14 atoms, 112 k-points, further k-points of its own for the field's response): 3.0 min on 16 vCPUs (Intel Xeon)."]}}